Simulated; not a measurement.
{"formula": "NaPHSe3", "space_group": "C2/m", "property": "relaxed structure and formation energy", "method": {"name": "r²SCAN", "program": "dft", "known_error": "On compounds other than oxides and halides in our tests, it missed measured formation enthalpies by 0.06 eV per atom and volumes by 1.6% on average. Its competing phases and elements may have used any of our builds. Put on one zero, their energies agreed within 0.13 meV per atom in nine of ten, but about one magnetic run in fifty ended in another state."}, "notes": ["A learned potential took the relaxation's first steps, and DFT finished it. No distortion of lower symmetry was looked for, except any that an order of spins or orbitals brings, so the crystal may be unstable against one.", "The hull is built from a list of measured and predicted phases of these elements, in the same method. Most of those were relaxed by a learned potential and then loosely by DFT, which in a few left the potential's cell as it was.", "A label such as Se1 counts that element's sites, in the structure's order.", "Our list of phases has no other structure of this formula, so none was compared.", "The gap in r²SCAN is typically 20 to 30% too narrow, by our tests."], "structure": {"cell": {"a": 11.757, "b": 7.591, "c": 6.928, "beta": 116.23}, "sites": [["Na", "4i", 0.207, 0, 0.6834], ["P", "4i", 0.4706, 0, 0.3211], ["H", "4g", 0, 0.2701, 0], ["Se", "4i", 0.269, 0, 0.1472], ["Se", "8j", 0.0709, 0.2631, 0.2836]], "relaxed_in": "r²SCAN", "before_relaxation": {"source": "a calculated one from the Alexandria database", "space_group": "C2/m", "cell": {"a": 11.596, "b": 7.74, "c": 6.977, "beta": 115.52}, "sites": [["Na", "4i", 0.2034, 0, 0.6891], ["P", "4i", 0.4705, 0, 0.3221], ["H", "4g", 0, 0.2734, 0], ["Se", "4i", 0.2648, 0, 0.1518], ["Se", "8j", 0.0736, 0.2654, 0.2825]]}}, "values": {"formation_energy_eV_per_atom": -0.412, "energy_above_hull_meV_per_atom": 42, "cohesive_energy_eV_per_atom": 2.81, "band_gap_eV": 1.58, "gap_is_direct": false, "least_direct_gap_eV": 1.64, "density_g_per_cm3": 3.5, "volume_Å3_per_atom": 23.11, "magnetic_order": "none", "dimensions_of_bonding": 3, "is_polar": false, "nearest_neighbours_Å": {"H–Se": 1.76, "P–Se": 2.13, "Na–Se": 2.96}, "neighbours": {"Na": "5 Se (1 at 2.96, 2 at 3.10 and 2 at 3.21 Å)", "P": "3 Se (1 at 2.13 and 2 at 2.23 Å) and 1 P at 2.26 Å", "H": "2 Se at 1.76 Å (177° apart)", "Se1": "1 P at 2.13 Å and 1 Na at 2.96 Å", "Se2": "1 H at 1.76 Å, 1 P at 2.23 Å and 2 Na at 3.10 and 3.21 Å"}, "lowest_mixture_of_other_formulas": [{"formula": "NaPSe3", "space_group": "P3_121", "share_of_atoms": 0.833, "formation_energy_eV_per_atom": -0.545, "structure_is_by_analogy": true}, {"formula": "H2", "share_of_atoms": 0.167}], "energy_above_that_mixture_meV_per_atom": 42}, "notes_on_the_results": {"notes": ["Through its 5 Se, Na shares edges with 2 Na and 1 P, and corners with 3 P. Through its 3 Se, P shares an edge with 1 Na, and corners with 3 Na.", "The formation energy is relative to bcc Na, black P (measured enthalpies usually start from red P or else from white P, which lies higher), H₂ molecules and trigonal Se.", "No moments survive from a start with parallel spins.", "The band gap is indirect, from a point near k = (0.12, 0, −0.31) to Γ. At their nearest, the two edges' k-points lie 0.29 Å⁻¹ apart. The least direct gap lies at Γ. Here k is in the reciprocal axes of the conventional cell."]}, "run_times": {"relaxation_and_ground_state": ["The learned potential PET-MAD, first guess at the structure, which DFT may not use (12 atoms): 17 s on 4 vCPUs (AMD EPYC).", "r²SCAN single point, 2 runs (12 atoms): 24 s (36 k-points, spin-polarised) and 32 s (150 k-points) on 4 vCPUs (Intel Xeon).", "r²SCAN relaxation (12 atoms, 36 k-points, 7 steps): 20 s on 4 vCPUs (Intel Xeon).", "r²SCAN single point with band energies (12 atoms, 36 k-points, bands at 80 k-points): 8 s on 16 vCPUs (Intel Xeon).", "r²SCAN single point with band energies, 2 runs (12 atoms, 36 k-points, bands at 15 k-points): 12 s each on 4 vCPUs (Intel Xeon).", "Together these used 9.9 vCPU-minutes."]}}